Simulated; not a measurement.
{"formula": "K3Sr2NpO6", "space_group": "C2/m", "property": "refractive index and optical absorption", "method": {"name": "r²SCAN by independent particles, moved to HSE06's gap, without excitons, local fields, phonons or spin–orbit coupling", "program": "dft", "known_error": "We have no test on magnets, and in our tests on 54 other crystals with direct gaps over 1.2 eV, it missed the refractive index measured below the gap by 3% on average."}, "notes": ["Spin–orbit coupling, which is left out, splits a partly filled f shell, and may change the gap and this spectrum markedly.", "The onsets share the error of HSE06's gap. We have no test on such magnets, and in our tests on four magnetic dioxides of actinides HSE06 missed the measured gap by 0.3 eV on average.", "Coordinates of k are in the reciprocal axes of the conventional cell.", "The remaining notes are on the crystal's structure and ground state.", "A partly filled 5f shell has several states in r²SCAN, and a calculation can end in one that is up to 0.1 eV per atom above the lowest, with another gap and another ranking of the magnetic orders.", "The ground state's moments on neptunium are the spins alone, without the orbital moments that spin–orbit coupling brings. The real moments on neptunium, and their order, may be quite different, or they may vanish.", "r²SCAN puts the filled 5f levels of neptunium too high and the empty ones too low, so the real gap may be much wider than r²SCAN's, as it was by 1.5 to 2 eV in our tests of three dioxides.", "With spin–orbit coupling a gap in r²SCAN is usually too narrow, so it needn't be nearer the real one than the gap without.", "r²SCAN can choose the wrong magnetic order, or give one to a crystal that really has none."], "caution": "Some of these results are doubtful; see the notes after them.", "values": {"refractive_index_at_long_wavelengths": 1.77, "electronic_permittivity": 3.14, "refractive_index_at_589_nm": 1.8, "refractive_index_at_589_nm_by_polarisation": {"nearly perpendicular to the ab plane": 1.77, "at 7° from a": 1.81, "along b": 1.82}, "birefringence_at_long_wavelengths": 0.048, "birefringence_at_589_nm": 0.053, "abbe_number": 37, "onset_of_direct_absorption_at_1_per_μm_eV": 3.29, "onset_above_band_gap_eV": 0.18, "onset_of_direct_absorption_at_10_per_μm_eV": 5.5, "direct_absorption_at_589_nm_per_μm": 0, "efficiency_of_an_ideal_solar_cell_0.5_μm_thick_by_direct_absorption_percent": 1.1}, "structure": {"cell": {"a": 6.284, "b": 10.835, "c": 6.516, "beta": 108.7}, "sites": [["K", "2a", 0, 0, 0], ["K", "4g", 0, 0.3332, 0], ["Sr", "4h", 0, 0.1669, 0.5], ["Np", "2d", 0, 0.5, 0.5], ["O", "4i", 0.2736, 0, 0.6906], ["O", "8j", 0.2117, 0.3549, 0.6942]], "relaxed_in": "r²SCAN", "starting_structure": "a calculated one from the Alexandria database"}, "ground_state": {"method": "r²SCAN", "program": "dft", "energy_above_hull_meV_per_atom": 0, "magnetic_order": "ferromagnetic", "kind_of_order_is_decided_in_this_method": false}, "notes_on_the_results": {"notes": ["Every transition is moved up by 2.02 eV, which makes the least direct gap 3.23 eV, as in HSE06. The band gap in HSE06 is 3.11 eV, and without phonons nothing is absorbed between the two.", "The transition across r²SCAN's least direct gap, at the zone-boundary point k = (0, 0, 0.5), is forbidden or nearly so: its Kane energy 2|p|²/m is under 0.01 eV. No transition at that point up to 3.0 eV higher has a mean Kane energy of 1 eV.", "Some polarisation reaches 1 per μm at 3.26 eV, and each has done so by 3.45 eV. But they don't all reach it at once until 5.43 eV.", "Up to 10 eV, the mean ε₂, smoothed by 0.1 eV, has peaks of 1.6 at 5.9 eV, 3.8 at 7.6 eV and 3.3 at 8.4 eV.", "Sunlight (AM1.5G) offers 1.3 mA/cm² above the band gap of 3.11 eV, of which a film 500 nm thick on a mirror, with no reflection at its front, absorbs 0.4 by direct transitions. With only the radiative loss of a perfect absorber with that gap, a film's efficiency would be 1.1%. That is as uncertain as the absorption near the edge.", "The shift exceeds the gap that it corrects, so the strength of the absorption near the edge is uncertain. Where that absorption is strong, the index is uncertain too, even at long wavelengths. In a magnet one shift for all transitions is crude, and those within an ion's own shell, which colour many such crystals, are missing. With Np, spin–orbit coupling could lower the edge by anything from almost nothing to about 1.2 eV, and no value from this spectrum is corrected for that. If p, d or f levels of Np form a band edge, spin–orbit coupling mixes them, which can brighten a weak or forbidden transition, though not one that parity forbids, and can shrink the spread between polarisations. r²SCAN misplaces the f levels of Np, so the transitions from or to them are unreliable.", "The remaining notes are on the crystal's structure and ground state.", "The magnetic order is undecided, since the lowest states are too close to rank with confidence."]}, "run_times": {"this_property": ["HSE06 single point with band energies, 2 runs (12 atoms, 36 k-points, bands at 4 k-points, spin-polarised): 3.0 to 4.4 min each on 16 vCPUs (AMD EPYC).", "PBEsol+U single point, 2 runs (12 atoms, 18 k-points, spin-polarised): 9 to 16 s each on 4 vCPUs.", "PBEsol+U search for the lowest filling of the orbitals (12 atoms, 18 k-points, spin-polarised, light settings): 20 s on 4 vCPUs (AMD EPYC).", "r²SCAN single point with independent-particle optics, 2 runs (12 atoms, 192 k-points, spin-polarised): 26 s (1 k-point for the optics, 39 empty bands) and 2.9 min (65 empty bands, k·p interpolation between the k-points) on 16 vCPUs (AMD EPYC).", "Together these used 2.9 vCPU-hours."]}}